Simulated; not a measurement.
{"step": "CCHCHC(C)CHC* → CCHCHCCHC* + C*", "face": "Ru(0001)", "about": "Part of a network of reactions for the thermal atomic layer deposition of Ru on itself. The slab was cut from the crystal at rev-vdW-DF2's lattice (a = 2.711, c = 4.276 Å), and is 6.4 Å thick, with its lowest 50% of atoms held. In rev-vdW-DF2's tests of this slab with Cl, CO and an adatom, a finer k-mesh than the energies' moved an energy of adsorption by up to 0.01 eV (0.5%), a wider cell (where the site was the same) by 0.01 eV (0.6%), and more held layers by 0.07 eV (3.3%), where the percentages are of those energies' mean size.", "method": "Plane-wave PAW DFT in our DFT code. rev-vdW-DF2 made the structures and vibrations, from starts that learned potentials proposed, and r²SCAN+rVV10, optB88-vdW and RPBE are single points on those structures. optB88-vdW is close kin to rev-vdW-DF2, so their agreement shows little, and RPBE has no dispersion, so it binds large fragments too weakly. A star marks what is adsorbed. Each fragment is alone in its cell on a clean face, where a film that grows is crowded and rough. Energies are electronic, with no zero-point energy unless they say so. The slab is Ru64, with its lowest 32 atoms held, in a cell of 1.02 nm² by 25 Å, with a dipole correction. Its k-mesh is 2×2 shifted for structures and 3×3 shifted for energies, which are extrapolated from a Gaussian smearing of 0.2 eV. Each energy had a search for lower electronic states. rev-vdW-DF2's also tested for a magnet, and the other methods have spin only where it found one. Wavenumbers are with the slab held still, so by the reduced mass the stretch of a bond to one of its atoms is too low, by up to about half where that atom is much the lighter. Reactants and products are each at their lowest found, and apart, from runs that aren't among those timed here. Atoms count as bonded within 1.22 times the sum of their covalent radii plus 0.1 Å, and hollows of different stacking aren't told apart.", "search": "The learned potential PET-MAD began 18 scans and 40 guesses with the bonds half made, and refined the lowest, which it also tried at 24 other places. Another learned potential climbed from 32 copies of the lowest tops. DFT tried 1 of the lowest paths, and a lower one may exist. Moves between sites and conformers are taken to be faster than the step. One calculator jumped between all these structures, which is the likely cause of any warning on its trajectory's energy.", "known_errors": ["Against 15 barriers of small molecules on Ru, Rh, Ir and NiAl, derived from measurements (three are those of functionals that match molecular beams, one of them RPBE), the mean absolute error was 0.41 eV (46% of the mean size) in rev-vdW-DF2, 0.50 (55%) in r²SCAN+rVV10, 0.35 (39%) in optB88-vdW and 0.16 (18%) in RPBE. On average rev-vdW-DF2 put the 7 from the gas 0.56 eV (77%) too low, the 5 splittings on the surface 0.29 eV (31%) too low and the 3 recombinations 0.28 eV (22%) too high. In rev-vdW-DF2, 29 differences between them of over 0.2 eV (0.87 on average) were 58% off, and 86% had the right sign. So rev-vdW-DF2 missed our pass mark (0.2 eV and 25%, with differences under 50% off and 85% right in sign). RPBE met it. Trends between faces are barely tested. No measured case had a halogen, a precursor or a large ligand, or was on Mo or a silicide.", "A random 162 steps were searched again on PET-MAD alone, about three times as hard and from another seed. In rev-vdW-DF2 its top was over 0.1 eV lower (about 14% of a typical barrier) in 24, and that much higher in 11. Only 10 of the lower ones were converged saddles that lead to the products, and those were at most 0.5 eV lower.", "As a test of the program alone, VASP made r²SCAN+rVV10 single points on the same structures for 1099 steps of smaller fragments without spin. Its barriers differed from our DFT code's by a mean 0.004 eV (0.6% of their mean size), and by at most 0.03."], "outcome": "The top is a saddle that was converged on DFT's forces, with a negative curvature along its mode. DFT relaxations from its two sides gave the structures before and after it. Those could stop at 0.05 eV/Å, so either may be a shelf and no true minimum.", "top_above_the_reactants_eV": {"rev-vdW-DF2": 0.99, "r²SCAN+rVV10": 1.05, "optB88-vdW": 0.9, "RPBE": 0.83, "range": "0.22 eV, 23% of their mean size (0.15 eV without RPBE)"}, "reaction_energy_eV": {"rev-vdW-DF2": -0.17, "r²SCAN+rVV10": -0.28, "optB88-vdW": -0.17, "RPBE": -0.19, "range": "0.11 eV, 54% of their mean size (0.11 eV without RPBE)", "signs": "agree"}, "rates": {"about": "By transition-state theory, at kT/h over the highest in free energy of the top and the two sides, with no tunnelling, diffusion or count of equivalent paths. Where two fragments meet, a constant is per site, and is to be multiplied by both coverages. The adsorbate's atoms vibrate harmonically on a rigid slab, with imaginary modes and those under 50 cm⁻¹ raised to that, which understates the entropy of what is loosely bound.", "°C": [200, 300, 400], "forward": {"rev-vdW-DF2_zero_point_change_to_the_top_eV": -0.04, "rev-vdW-DF2_prefactor_over_the_top_at_300_°C_per_s": "1.4e+13", "log10_rate_constant_per_s": {"rev-vdW-DF2": [3.0, 4.8, 6.1], "r²SCAN+rVV10": [2.4, 4.3, 5.7], "optB88-vdW": [4.0, 5.6, 6.8], "RPBE": [4.7, 6.3, 7.3], "range": [2.3, 2.0, 1.6], "range_without_RPBE": [1.6, 1.3, 1.1]}}, "backward": {"rev-vdW-DF2_zero_point_change_to_the_top_eV": 0.0, "rev-vdW-DF2_prefactor_over_the_top_at_300_°C_per_s": "8.4e+12", "log10_rate_constant_per_s": {"rev-vdW-DF2": [0.6, 2.7, 4.3], "r²SCAN+rVV10": [-1.2, 1.3, 3.0], "optB88-vdW": [1.5, 3.5, 4.9], "RPBE": [2.1, 4.0, 5.3], "range": [3.3, 2.7, 2.3], "range_without_RPBE": [2.7, 2.2, 1.9]}}}, "in_rev-vdW-DF2": {"apart": {"CCHCHC(C)CHC*": "C to 3 Ru (×3); C to 1 Ru (×4)", "C*": "C to 3 Ru", "CCHCHCCHC*": "C to 3 Ru (×2); C to 1 Ru (×3); C to 2 Ru"}, "along_the_path": {"before": {"eV_against_the_top_on_the_structures_mesh": -0.98, "parting_C6–C7_Å": 1.45, "bonded": "C to 3 Ru (×3); C to 1 Ru (×2)"}, "top": {"eV_against_the_top_on_the_structures_mesh": 0.0, "parting_C6–C7_Å": 2.16, "bonded": "C to 3 Ru (×3); C to 1 Ru (×2)"}, "after": {"eV_against_the_top_on_the_structures_mesh": -0.45, "parting_C6–C7_Å": 2.74, "bonded": "C to 3 Ru (×4); C to 1 Ru (×3)"}}, "at_the_top": {"bonds_to_the_slab_Å": {"C1–Ru(s)": [2.01, 2.02, 2.07], "C6–Ru(s)": [2.11], "C7–Ru(s)": [1.9, 1.91, 2.02], "C8–Ru(s)": [2.27], "C10–Ru(s)": [2.01, 2.02, 2.07]}, "own_bonds_Å": {"C1–C2": 1.42, "C2–C4": 1.39, "C4–C6": 1.41, "C6–C8": 1.44, "C8–C10": 1.44}, "bader_charge_e": -1.55, "bader_charges_e": {"C1": -0.49, "C2": -0.0, "C4": 0.01, "C6": -0.14, "C7": -0.52, "C8": -0.08, "C10": -0.48}, "work_function_eV": {"clean": 5.3, "with_it": 4.74}, "d_band_centre_of_the_bonded_atoms_when_clean_eV": -1.46, "largest_move_of_a_slab_atom_Å": 0.18, "wavenumbers_cm-1": "144i 193 223 314 354 389 393 418 435 475 497 522 569 574 616 723 751 802 880 1019 1094 1121 1135 1183 1279 1385 1405 3019 3050 3077", "structure_Å": "C1 0.00 0.00 1.33; C2 -0.31 0.19 2.71; H3 -0.34 -0.65 3.40; C4 -0.56 1.50 3.09; H5 -0.83 1.77 4.12; C6 -0.39 2.49 2.09; C7 1.56 2.54 1.17; C8 -0.68 3.90 2.18; H9 -1.30 4.28 3.00; C10 0.01 4.81 1.30; Ru(s) -1.39 -0.70 0.05; Ru(s) 1.42 -0.71 0.08; Ru(s) 0.01 1.71 0.17; Ru(s) 2.85 1.66 0.08; Ru(s) 1.44 4.10 0.07; Ru(s) -1.41 4.00 0.03; Ru(s) 0.02 6.43 0.12"}}, "run_times": ["a search for a fragment's poses with the learned potential PET-MAD (74 atoms): 218 s on 16 vCPUs (AMD EPYC).", "a search for a step's saddles with the learned potential PET-MAD (74 atoms): 785 s on 16 vCPUs (AMD EPYC).", "rev-vdW-DF2 search for a saddle and its ends in our DFT code, with the learned potential PET-MAD choosing the steps (74 atoms): 402 s on 16 vCPUs (AMD EPYC).", "rev-vdW-DF2 relaxation of a slab in our DFT code (64 atoms): 29 s on 16 vCPUs (AMD EPYC).", "rev-vdW-DF2 single point on a slab in our DFT code, with a search for lower electronic states, 3 runs (64 to 74 atoms): 18 to 319 s each on 16 vCPUs (AMD EPYC).", "r²SCAN+rVV10 single point on a slab in our DFT code, with a search for lower electronic states, 2 runs (64 to 74 atoms): 115 to 161 s each on 16 vCPUs (AMD EPYC).", "optB88-vdW single point on a slab in our DFT code, with a search for lower electronic states, 2 runs (64 to 74 atoms): 35 to 46 s each on 16 vCPUs (AMD EPYC).", "RPBE single point on a slab in our DFT code, with a search for lower electronic states, 2 runs (64 to 74 atoms): 31 to 40 s each on 16 vCPUs (AMD EPYC).", "searches for saddles and their ends with a learned potential, and not DFT (74 atoms): 15 s on one shared H100.", "rev-vdW-DF2 force constants of an adsorbate by finite differences in our DFT code, 2 runs (74 atoms): 327 to 462 s each on 16 vCPUs (AMD EPYC)."]}